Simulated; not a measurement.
{"formula": "Ca3GaN3", "space_group": "Cmcm", "property": "phonon spectrum", "method": {"name": "harmonic phonons by finite displacements in r²SCAN", "program": "The DFT code for the forces and phonopy 4.13 for the interpolation, with our own scripts for the force constants and sums", "known_error": "In our tests of r²SCAN on insulators without moments, the highest optical frequency at Γ, without any longitudinal shift, was typically 1.3% from the measured one (91 crystals) and the entropy at 298 K 1.2% (62), with nine in ten within about 6 and 4%, but one soft polar mode was 30% too low."}, "notes": ["The force constants are from frozen waves at 6 distinct wavevectors, on a superlattice that is at least 10 Å across.", "The LO–TO splitting is from Born charges and ε∞ found by perturbation theory with r²SCAN.", "The optical frequencies at Γ are without the shift of the longitudinal modes.", "The sums over the modes are given whether or not the crystal survives to each temperature, and leave out anharmonicity and thermal expansion.", "An instability between the calculated wavevectors could be missed, as could a weak one to a uniform strain.", "The Debye temperature is that of a Debye spectrum with the same mean frequency, and can lie far from the usual one, which rests on the sound waves.", "The dispersion's lines are in the reciprocal axes of the conventional cell, and run from Γ up to the wave that doubles the primitive cell. A point with * is interpolated, which is least sure for the lowest branches, and can make a real mode imaginary. At ζ = 0 the longitudinal modes have their shift for that direction.", "Wavevectors q are in the reciprocal axes of the conventional cell. After ≡ comes the shortest equivalent one."], "caution": "The crystal's structure or ground state is in some doubt; see the notes after the results.", "values": {"has_imaginary_modes": false, "highest_frequency_cm-1": 689, "optical_frequencies_at_gamma_cm-1": [93, 134, 138, 140, 158, 169, 189, 192, 192, 196, 197, 206, 208, 209, 218, 226, 226, 271, 278, 280, 283, 293, 298, 303, 308, 309, 317, 318, 328, 373, 376, 494, 511, 532, 534, 593, 634, 651, 653], "highest_longitudinal_frequency_at_gamma_cm-1": 689, "frequencies_at_zone_boundary_cm-1": {"q = (1, 0, 0) ≡ (0, 1, 0)": [55, 100, 122, 124, 130, 144, 147, 149, 156, 163, 169, 172, 197, 201, 202, 213, 231, 237, 238, 258, 261, 266, 271, 276, 280, 280, 288, 323, 323, 336, 337, 346, 364, 395, 504, 534, 556, 602, 623, 635, 647, 654], "q = (1/2, 1/2, 0)": [74, 78, 94, 112, 121, 144, 148, 157, 164, 171, 189, 197, 200, 201, 207, 207, 212, 214, 242, 259, 269, 275, 288, 288, 290, 291, 294, 300, 307, 309, 339, 354, 358, 375, 506, 531, 551, 587, 606, 640, 657, 680], "q = (0, 0, 1/2)": [101, 101, 105, 105, 124, 124, 153, 153, 159, 159, 180, 180, 211, 211, 218, 218, 226, 226, 230, 230, 252, 252, 295, 295, 315, 315, 327, 327, 352, 352, 364, 364, 440, 440, 522, 522, 522, 522, 610, 610, 651, 651], "q = (1/2, 1/2, 1/2)": [115, 115, 121, 121, 135, 135, 159, 159, 166, 166, 180, 180, 203, 203, 209, 209, 222, 222, 240, 240, 273, 273, 293, 293, 302, 302, 314, 314, 353, 353, 382, 382, 397, 397, 522, 522, 556, 556, 629, 629, 646, 646], "q = (1, 0, 1/2)": [120, 120, 137, 137, 152, 152, 155, 155, 166, 166, 184, 184, 197, 197, 206, 206, 235, 235, 250, 250, 256, 256, 290, 290, 296, 296, 308, 308, 350, 350, 350, 350, 418, 418, 533, 533, 593, 593, 607, 607, 642, 642]}, "dispersion_cm-1": {"(ζ, 0, 0)": {"ζ = 0": [0, 0, 0, 93, 138, 140, 143, 158, 169, 189, 192, 192, 196, 197, 206, 208, 209, 218, 226, 256, 271, 278, 280, 283, 296, 298, 303, 308, 309, 317, 318, 328, 373, 376, 511, 532, 535, 579, 593, 651, 653, 689], "ζ = 1/2*": [63, 71, 108, 112, 138, 138, 142, 144, 162, 171, 179, 191, 200, 202, 206, 208, 228, 229, 232, 251, 255, 275, 280, 280, 288, 288, 304, 305, 317, 319, 338, 345, 366, 373, 514, 537, 548, 582, 603, 644, 651, 685], "ζ = 1": [55, 100, 122, 124, 130, 144, 147, 149, 156, 163, 169, 172, 197, 201, 202, 213, 231, 237, 238, 258, 261, 266, 271, 276, 280, 280, 288, 323, 323, 336, 337, 346, 364, 395, 504, 534, 556, 602, 623, 635, 647, 654]}, "(0, ζ, 0)": {"ζ = 0": [0, 0, 0, 93, 134, 138, 140, 158, 189, 189, 192, 192, 196, 197, 206, 208, 209, 224, 226, 226, 278, 280, 283, 293, 298, 302, 308, 309, 317, 318, 328, 341, 373, 376, 494, 532, 535, 593, 626, 634, 651, 653], "ζ = 1/2*": [51, 57, 99, 102, 142, 146, 148, 154, 157, 162, 179, 188, 195, 205, 207, 222, 224, 226, 229, 238, 264, 276, 281, 286, 289, 293, 296, 308, 327, 328, 328, 356, 366, 380, 498, 535, 542, 598, 627, 634, 646, 656], "ζ = 1": [55, 100, 122, 124, 130, 144, 147, 149, 156, 163, 169, 172, 197, 201, 202, 213, 231, 237, 238, 258, 261, 266, 271, 276, 280, 280, 288, 323, 323, 336, 337, 346, 364, 395, 504, 534, 556, 602, 623, 635, 647, 654]}, "(0, 0, ζ)": {"ζ = 0": [0, 0, 0, 93, 134, 138, 140, 158, 169, 189, 192, 192, 196, 206, 208, 209, 209, 218, 226, 226, 271, 280, 280, 283, 293, 298, 303, 308, 309, 318, 328, 373, 376, 473, 494, 511, 532, 535, 593, 634, 651, 653], "ζ = 1/4*": [50, 58, 102, 110, 130, 131, 134, 160, 164, 173, 177, 189, 198, 202, 207, 217, 221, 225, 233, 245, 259, 272, 285, 288, 294, 300, 316, 324, 326, 344, 350, 366, 398, 466, 503, 514, 529, 533, 597, 627, 651, 652], "ζ = 1/2": [101, 101, 105, 105, 124, 124, 153, 153, 159, 159, 180, 180, 211, 211, 218, 218, 226, 226, 230, 230, 252, 252, 295, 295, 315, 315, 327, 327, 352, 352, 364, 364, 440, 440, 522, 522, 522, 522, 610, 610, 651, 651]}}, "density_of_states": {"bin_width_cm-1": 40, "percent_of_modes": [0, 2, 6, 11, 13, 13, 9, 13, 8, 5, 2, 0, 2, 6, 2, 4, 6, 0]}, "mean_frequency_cm-1": 301, "mean_frequency_by_element_cm-1": {"Ca": 216, "Ga": 210, "N": 416}, "debye_temperature_of_the_mean_frequency_K": 577, "widest_gap_cm-1": 21, "branch_groups": [{"branches": 34, "range_cm-1": [0, 473], "kinetic_energy_percent": {"Ca": 52, "N": 32, "Ga": 16}}, {"branches": 8, "range_cm-1": [494, 689], "kinetic_energy_percent": {"N": 90}}], "zero_point_energy_meV_per_atom": 56.0, "vibrational_free_energy_meV_per_atom": {"50 K": 56, "100 K": 54, "200 K": 44, "298 K": 26, "600 K": -69, "1000 K": -251}, "vibrational_entropy_J_per_K_mol_atoms": {"50 K": 1.0, "100 K": 5.0, "200 K": 14.2, "298 K": 21.7, "600 K": 37.4, "1000 K": 49.7}, "isochoric_heat_capacity_J_per_K_mol_atoms": {"50 K": 2.8, "100 K": 9.3, "200 K": 17.1, "298 K": 20.5, "600 K": 23.6, "1000 K": 24.5}, "isochoric_specific_heat_at_298_K_J_per_g_K": 0.619, "mean_on_site_force_constant_N_per_m": {"Ca": 125, "Ga": 260, "N": 164}, "rms_displacement_along_one_axis_at_298_K_Å": {"Ca": 0.083, "Ga": 0.074, "N": 0.087}, "rms_displacement_along_one_axis_at_0_K_Å": {"Ca": 0.048, "Ga": 0.039, "N": 0.06}, "rms_displacement_by_axis_at_298_K_Å": {"Ca": {"a": 0.083, "b": 0.087, "c": 0.079}, "Ga": {"a": 0.075, "b": 0.073, "c": 0.074}, "N": {"a": 0.085, "b": 0.087, "c": 0.09}}}, "structure": {"cell": {"a": 8.591, "b": 10.333, "c": 5}, "sites": [["Ca", "4c", 0, 0.1031, 0.25], ["Ca", "8g", 0.2305, 0.381, 0.25], ["Ga", "4c", 0, 0.6916, 0.25], ["N", "4c", 0, 0.8807, 0.25], ["N", "8g", 0.2047, 0.627, 0.25]], "relaxed_in": "r²SCAN", "starting_structure": "a calculated one from the Open Quantum Materials Database"}, "ground_state": {"method": "r²SCAN", "program": "dft", "energy_above_hull_meV_per_atom": 41, "magnetic_order": "none"}, "notes_on_the_results": {"notes": ["The zone's boundary is listed only where a wave doubles the cell. The softest mode there has 48% of its kinetic energy on Ca, 28% on Ga and 24% on N. N moves furthest.", "The remaining notes are on the crystal's structure and ground state.", "The crystal lies 41 meV per atom above another structure of this formula, one from the Materials Project in space group P6_3/m.", "At its size, the gap in r²SCAN is typically 20 to 40% too narrow, by our tests, and can be under half the real one."]}, "run_times": {"this_property": ["r²SCAN single point (14 atoms, 256 k-points): 18 s on 4 vCPUs (AMD EPYC).", "r²SCAN single point, 58 runs: from 16 s (14 atoms, 256 k-points) to 95 s (28 atoms, 128 k-points) on 16 vCPUs, summing to 34 min.", "r²SCAN DFPT permittivity and Born charges with their ground state (14 atoms, 90 k-points, 686-point k-mesh for the density and further k-points of its own for the field's response): 1.9 min on 16 vCPUs (Intel Xeon).", "phonopy, phonon spectrum and thermal properties from given force constants (14 atoms): 3 s on 4 vCPUs (AMD EPYC).", "phonopy, phonon density of states from given force constants (14 atoms): 2 s on 4 vCPUs (AMD EPYC).", "phonopy, phonon dispersion from given force constants (14 atoms): 2 s on 4 vCPUs (AMD EPYC).", "Together these used 9.5 vCPU-hours."]}}